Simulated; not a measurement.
{"formula": "BaGeO3", "space_group": "P2_12_12_1", "property": "dielectric response", "method": {"name": "r²SCAN perturbation theory, at 0 K", "program": "dft", "known_error": "In our tests against measurements, in r²SCAN, electronic permittivities of main-group and closed-shell compounds were typically 4% too high (65 crystals), and static ones under 20 were 4% off (85, mostly measured at room temperature)."}, "notes": ["The indices and the reflectance, at normal incidence, hold well below the gap and above the vibrations, and the polarisability is by Clausius and Mossotti's relation. A single permittivity is a mean over directions, and the single index and the reflectance follow from the mean electronic permittivity. The principal indices are listed lowest first, and the birefringence is their spread.", "Tensors have x along a and y in the plane of a and b, and a Born tensor is that of the atom at its site's listed position, with a row for each direction of the field. An element's sites are numbered in the structure's order.", "The listed frequencies are harmonic, at Γ and transverse, with each degenerate set given once. Stability away from Γ wasn't calculated.", "The static permittivity is for a cell that keeps its shape, so it leaves out any part from a piezoelectric strain.", "The remaining notes are on the crystal's structure and ground state.", "A real form can lie above another if it is made at high pressure or temperature. DFT can also misrank two forms, as r²SCAN puts rutile above anatase, and hcp Co above bcc.", "The gap in r²SCAN is typically 20 to 30% too narrow, by our tests."], "structure": {"cell": {"a": 4.625, "b": 5.733, "c": 12.88}, "sites": [["Ba", "4a", 0.2239, 0.1832, 0.3606], ["Ge", "4a", 0.1745, 0.8072, 0.5761], ["O", "4a", 0.2096, 0.2864, 0.9491], ["O", "4a", 0.2371, 0.1025, 0.5884], ["O", "4a", 0.2446, 0.6154, 0.6757]], "relaxed_in": "r²SCAN", "starting_structure": "a calculated one from the Materials Project"}, "values": {"static_permittivity": 11.1, "electronic_permittivity": 3.07, "ionic_permittivity": 8.01, "refractive_index": 1.75, "principal_refractive_indices": [1.748, 1.755, 1.757], "birefringence": 0.009, "reflectance_below_the_gap": 0.075, "electronic_polarisability_Å3_per_formula_unit": 8.33, "static_permittivity_tensor": [[11.3, 0, 0], [0, 10.2, 0], [0, 0, 11.7]], "electronic_permittivity_tensor": [[3.09, 0, 0], [0, 3.08, 0], [0, 0, 3.05]], "born_charges_e": [{"site": "Ba", "mean": 2.66, "tensor": [[2.76, 0, 0.01], [-0.01, 2.6, -0.06], [-0.04, -0.21, 2.62]]}, {"site": "Ge", "mean": 3.04, "tensor": [[3.22, -0.03, -0.22], [0.18, 2.97, -0.05], [0.34, -0.16, 2.94]]}, {"site": "O1", "mean": -1.92, "tensor": [[-2.46, 0.26, -0.61], [0.24, -1.5, 0.24], [-0.46, 0.12, -1.81]]}, {"site": "O2", "mean": -1.9, "tensor": [[-1.9, -0.15, 0.01], [-0.18, -2.26, -0.09], [-0.08, -0.16, -1.53]]}, {"site": "O3", "mean": -1.89, "tensor": [[-1.62, 0.11, -0.08], [0.09, -1.81, 0.13], [-0.17, 0.15, -2.23]]}], "infrared_active_frequencies_cm-1": [38, 64, 71, 74, 81, 96, 103, 109, 110, 122, 129, 129, 166, 180, 186, 205, 207, 208, 267, 267, 273, 282, 299, 325, 326, 335, 336, 375, 385, 391, 482, 574, 590, 701, 735, 762, 781, 781, 786, 798, 799, 809], "permittivity_that_each_adds": [0.43, 0.41, 0.11, 0.13, 0.1, 0.77, 1.21, 0.13, 0.53, 1.13, 0.01, 0.42, 0.16, 0.0, 0.01, 0.0, 0.02, 0.0, 0.1, 0.0, 0.03, 0.7, 0.41, 0.31, 0.1, 0.0, 0.0, 0.0, 0.17, 0.0, 0.12, 0.07, 0.01, 0.11, 0.1, 0.12, 0.02, 0.05, 0.0, 0.01, 0.0, 0.01], "other_optical_frequencies_cm-1": [40, 64, 88, 100, 135, 180, 191, 276, 286, 323, 336, 482, 701, 778, 787], "highest_polar_longitudinal_frequency_cm-1": 839}, "measured": ["Measured on BaGeO3 (hexagonal): refractive index 1.726 (at 589 nm, greatest principal value).", "Measured on BaGeO3 (hexagonal): refractive index 1.678 (at 589 nm, least principal value)."], "ground_state": {"method": "r²SCAN", "program": "dft", "energy_above_hull_meV_per_atom": 15, "magnetic_order": "none"}, "notes_on_the_results": {"notes": ["Of the 8.01 that the ions add to the mean permittivity, 1.21 comes from the vibration at 103 cm⁻¹ (kinetic energy 40% Ba, 31% O and 29% Ge), 1.13 from that at 122 cm⁻¹ (37% Ba, 36% O and 27% Ge) and 0.77 from that at 96 cm⁻¹ (62% Ba, 23% Ge and 16% O). The lowest vibration that adds 0.1 or more is at 38 cm⁻¹ (47% Ba, 33% Ge and 20% O), and adds 0.43. The polar vibrations' mean frequency, weighted by what each adds and taken over inverse squares, is 97 cm⁻¹.", "The lowest optical vibration's kinetic energy is 47% Ba, 33% Ge and 20% O, and the highest one's 89% O and 11% Ge.", "The remaining notes are on the crystal's structure and ground state.", "The crystal lies 15 meV per atom above another structure of this formula, one from OQMD in space group C2/c."]}, "run_times": {"this_property": ["r²SCAN DFPT Γ-point phonons, permittivity and Born charges with their ground state (20 atoms, 24 k-points, 6×6×6 k-mesh for the field's response in a reduced basis): 9.6 min on 16 vCPUs (Intel Xeon)."]}}